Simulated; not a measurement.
{"formula": "Tl2ZnSnTe4", "space_group": "I-42m", "property": "orbital make-up of the electronic states", "method": {"name": "r²SCAN+rVV10, with Löwdin's projections of the states", "program": "our DFT code", "known_error": "In our tests on 61 crystals, our DFT code and VASP agreed within 0.05 eV on a centre and 1 point on a share nine times in ten, but another choice of orbitals often changes a share by 10 to 60% of itself, and typically moves a centre by 0.1 eV, or by 0.3 for an early metal's d and 0.7 for a metal's p."}, "notes": ["Our DFT code projects the states on free atoms' orbitals, made orthogonal by Löwdin's method, and our own script averages over energy, so counts and shares are approximate.", "A shell's centre is the mean energy of the middle 80% of its filled states, over all its element's atoms, and its marks are the means around their 10% and 90% points. Its count includes its share of the bonds, so a formally empty shell has one too.", "In our tests against measurement (in arXiv:1505.05245 and arXiv:2007.11150), r²SCAN put the d states of Zn and Cd 1.6 to 3.2 eV too high.", "Energies are from the valence-band top, and states are counted down to −17 eV. A shell may have gaps between its marks, so its centre is a mean and needn't be a level. Weight in a distant band can pull a mark far out, and the centre too.", "The shares of the highest filled and the lowest empty state are means over any states that are degenerate with them. Those within 0.3 eV can differ, since a flatter band nearby can outweigh that state.", "The rest of the states lies in shells that aren't named, such as most elements' outer s, or in no orbital, as between the atoms. Most metals' empty p shells aren't projected on, so their neighbours' counts and shares take in part of that weight.", "These states are calculated without spin–orbit coupling, which would split Sn 5p, Te 5p and Tl 6p.", "The remaining notes are on the crystal's structure and ground state.", "Without spin–orbit coupling, a narrow gap in r²SCAN+rVV10 of a compound of Sb, Te, Hg or Tl can be too wide as well as too narrow."], "values": {"filled_shells": {"Tl 6s": {"electrons_per_atom": 1.9, "centre_eV": -4.95, "lower_mark_eV": -6.7, "upper_mark_eV": -1.4}, "Tl 6p": {"electrons_per_atom": 1.1, "centre_eV": null, "lower_mark_eV": null, "upper_mark_eV": -1.3}, "Zn 3d": {"electrons_per_atom": 10.0, "centre_eV": -6.92, "lower_mark_eV": -7.1, "upper_mark_eV": -6.7}, "Sn 5s": {"electrons_per_atom": 1.4, "centre_eV": -7.99, "lower_mark_eV": -12.0, "upper_mark_eV": -5.3}, "Sn 5p": {"electrons_per_atom": 2.3, "centre_eV": null, "lower_mark_eV": null, "upper_mark_eV": -1.9}, "Te 5s": {"electrons_per_atom": 1.8, "centre_eV": -10.83, "lower_mark_eV": -12.0, "upper_mark_eV": -6.6}, "Te 5p": {"electrons_per_atom": 4.5, "centre_eV": -2.19, "lower_mark_eV": -5.3, "upper_mark_eV": -0.8}}, "shares_within_0.3_eV_of_the_valence_band_top_percent": {"Te 5p": 70, "Tl 6s": 26, "Tl 6p": 2, "the rest": 1}, "shares_within_0.3_eV_of_the_conduction_band_bottom_percent": {"Te 5p": 39, "Tl 6p": 24, "Sn 5s": 20, "Te 5s": 5, "Sn 5p": 2, "the rest": 9}, "shares_of_the_highest_filled_state_percent": {"Te 5p": 70, "Tl 6s": 29, "the rest": 2}, "shares_of_the_lowest_empty_state_percent": {"Te 5p": 37, "Sn 5s": 23, "Tl 6p": 18, "Te 5s": 5, "Sn 5p": 2, "the rest": 14}}, "structure": {"cell": {"a": 8.506, "c": 6.977}, "sites": [["Tl", "4c", 0, 0.5, 0], ["Zn", "2a", 0, 0, 0], ["Sn", "2b", 0, 0, 0.5], ["Te", "8i", 0.1751, 0.1751, 0.2411]], "relaxed_in": "r²SCAN+rVV10", "starting_structure": "a calculated one, made by putting other elements into a structure from the Materials Project or the Crystallography Open Database and relaxing it with the learned potential PET-OMat"}, "ground_state": {"method": "r²SCAN+rVV10", "program": "our DFT code", "energy_above_hull_meV_per_atom": 0, "magnetic_order": "none"}, "notes_on_the_results": {"notes": ["Part of Tl 6p lies far down, among the s bands, which pull its lower mark down to −11.3 eV, and can pull its centre too, which comes out at −4.30 eV, so neither is given as a value.", "Part of Sn 5p lies far down, among the s bands, which pull its lower mark down to −11.1 eV, and can pull its centre too, which comes out at −4.56 eV, so neither is given as a value."]}, "run_times": {"this_property": ["Our DFT code, r²SCAN+rVV10 single point with density of states (8 atoms, 6×6×6 k-mesh, 11×11×11 k-mesh for the density of states): 54 s on 16 vCPUs (Intel Xeon)."]}}